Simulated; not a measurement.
{"formula": "Sr3(BO3)P", "space_group": "P6_3/mmc", "property": "surface energy and band edges", "of": {"face": "(1 1 -2 4)", "termination": "O, with Sr at 0.10 Å beneath it as cut"}, "method": {"name": "r²SCAN on a slab, with HSE06 for the band edges that are marked so", "program": "dft", "known_error": "In our tests on ten faces, ionisation energies were on average 0.4 eV off in HSE06 and 0.8 in r²SCAN, and up to 1.1 and 1.7 too low (MgO), and seven faces' affinities 0.3 and 0.4 eV off on average, and up to 0.9 and 1.2; the surface energy is untested."}, "notes": ["The band edges are the crystal's own, and leave out the face's states in the gap.", "The cut parts a slightly buckled plane of atoms, and a face that ends in the whole plane can have very different values.", "The cut breaks 13.3 Sr–O (2.52 to 2.63 Å) and 8.0 Sr–P (3.19 to 3.30 Å) bonds per nm², for the two new faces together.", "The slab is bare and stoichiometric. A learned potential (PET-OMat) chose its cut and starting positions, from which r²SCAN relaxed it, with its middle held. A reconstruction may have been missed.", "The remaining notes are on the crystal's structure and ground state.", "The gap in r²SCAN is typically 20 to 30% too narrow, by our tests."], "caution": "Some of these results are doubtful; see the notes after them.", "values": {"surface_energy_J_per_m2": 0.88, "ionisation_energy_eV": 2.24, "electron_affinity_eV": -0.33, "ionisation_energy_hse06_eV": 2.55, "electron_affinity_hse06_eV": -0.36, "gap_at_face_eV": 1.39, "empty_surface_states_below_conduction_bottom_eV": 1.18, "tensile_surface_stress_averaged_over_directions_N_per_m": -0.2, "outer_atoms_move_out_from_slab_middle_A": {"O": 0.12}}, "structure": {"cell": {"a": 5.262, "c": 12.742}, "sites": [["Sr", "2b", 0, 0, 0.25], ["Sr", "4f", "1/3", "2/3", 0.6009], ["B", "2c", "1/3", "2/3", 0.25], ["P", "2a", 0, 0, 0], ["O", "6h", 0.4845, 0.969, 0.25]], "relaxed_in": "r²SCAN", "starting_structure": "a measured one from the Crystallography Open Database", "slab": {"atoms": 144, "thickness_A": 18.3, "surface_cell": {"a": 9.11, "b": 16.53, "gamma": 90.0}}}, "ground_state": {"method": "r²SCAN", "program": "dft", "energy_above_hull_meV_per_atom": 0, "magnetic_order": "none"}, "notes_on_the_results": {"notes": ["Relaxing moves Sr atoms by up to 2.6 Å, so the values are of a face that has rearranged, and may no longer end as it was cut.", "The lowest of the face's empty states lies only 0.86 eV under the vacuum level, and so may reach well outside the face.", "The surface stress isn't converged with thickness: a thinner slab gives -0.6 N/m."]}, "run_times": {"this_property": ["The learned potential PET-OMat, first guess at the structure, which DFT may not use (16 atoms): 10 s on 4 vCPUs (AMD EPYC).", "The learned potential PET-OMat, screening and relaxations of candidate slabs, 4 runs (at most 128 atoms): from 54 s (1 face) to 17 min (13 faces) on 16 vCPUs (AMD EPYC), summing to 25 min.", "r²SCAN relaxation in a fixed cell, 6 runs (cell with vacuum): from 22 s (32 atoms, 8 k-points, 6 steps) to 3.8 min (144 atoms, 2 k-points, 12 steps) on 16 vCPUs (AMD EPYC), summing to 11 min.", "r²SCAN single point, 18 runs: from 11 s (16 atoms, 726 k-points) to 4.9 min (80 atoms, 44 k-points, cell with vacuum) on 16 vCPUs (AMD EPYC), summing to 24 min.", "r²SCAN single point, 6 runs: from 10 s (16 atoms, 32 k-points) to 45 s (32 atoms, 8 k-points, cell with vacuum) on 4 vCPUs (AMD EPYC), summing to 2.7 min.", "r²SCAN single point with band energies, 3 runs (cell with vacuum): from 72 s (64 atoms, 24 k-points, bands at 18 k-points) to 7.0 min (160 atoms, 9 k-points, bands at 14 k-points) on 16 vCPUs (AMD EPYC), summing to 12 min.", "r²SCAN single point with band energies, 2 runs (16 atoms, bands at 1 k-point): 11 s (32 k-points) and 12 s (50 k-points) on 4 vCPUs (AMD EPYC).", "HSE06 single point with band energies (16 atoms, 50 k-points, bands at 2 k-points): 19 s on 16 vCPUs (AMD EPYC).", "HSE06 single point, 2 runs (96 atoms, cell with vacuum): 44 min (4 k-points) and 85 min (2 k-points) on 32 vCPUs (AMD EPYC).", "HSE06 single point (32 atoms, 8 k-points, cell with vacuum): 7.6 min on 16 vCPUs (AMD EPYC).", "Together these used 90 vCPU-hours.", "These runs were for 6 cuts of its faces together."]}}